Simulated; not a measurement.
{"formula": "ZnMn4N3", "space_group": "P6_3/mmc", "property": "Bader charges", "method": {"name": "r²SCAN, with Bader's analysis of the density", "program": "our DFT code", "known_error": "In our tests on over 100 crystals, our DFT code's and VASP's mean charges of an element differed by 0.01 e in the median, and by about 0.3 e at most, in perchlorates, where our DFT code's match a calculation with all the electrons."}, "notes": ["Sites are numbered by element in the order of the structure's list, and are given only where an element's atoms differ by 0.05 e or more.", "A Bader charge is not an oxidation state: in a salt it's usually smaller, and in an alloy it also counts how the atoms share the space.", "Our own script averages the atoms' charges, and gives any maximum of the density on a bond between two like atoms of a non-metal or metalloid to those atoms.", "Electrons between the atoms, as in an electride, count as an atom's unless the density has a maximum there.", "The remaining notes are on the crystal's structure and ground state.", "r²SCAN can give a metal moments that are too large, or that the real one lacks, and can choose the wrong order.", "r²SCAN's large moments on Mn made several metals' volumes over 5% too large in our tests."], "caution": "The crystal's structure or ground state is in some doubt; see the notes after the results.", "structure": {"cell": {"a": 2.929, "c": 22.832}, "sites": [["Zn", "2c", "1/3", "2/3", 0.25], ["Mn", "4e", 0, 0, 0.1566], ["Mn", "4f", "1/3", "2/3", 0.0531], ["N", "2a", 0, 0, 0], ["N", "4f", "1/3", "2/3", 0.6069]], "relaxed_in": "r²SCAN", "starting_structure": "a calculated one from the Open Quantum Materials Database"}, "values": {"mean_charges_e": {"Zn": -0.31, "Mn": 1.24, "N": -1.55}, "charges_of_unlike_sites_e": {"Mn1": 0.96, "Mn2": 1.52}, "mean_basin_volumes_Å3": {"Zn": 16.7, "Mn": 9.3, "N": 10.3}}, "ground_state": {"method": "r²SCAN", "program": "our DFT code", "energy_above_hull_meV_per_atom": 32, "magnetic_order": "antiferromagnetic"}, "notes_on_the_results": {"notes": ["The remaining notes are on the crystal's structure and ground state.", "In its magnetic order, a distortion strains the crystal by up to 0.8% and shifts atoms by up to 0.07 Å, which is averaged out in the structure that is given."]}, "run_times": {"this_property": ["Our DFT code, r²SCAN single point with Bader charges (32 atoms, 280 k-points, spin-polarised): 2.4 min on 16 vCPUs (Intel Xeon)."]}}